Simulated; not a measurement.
{"formula": "CsBe4(BO3)3", "space_group": "Pnma", "property": "lattice thermal conductivity", "of": {"temperature_K": 300}, "method": {"name": "the phonons' Boltzmann equation with three-phonon, four-phonon and isotope scattering, and wave-like tunnelling between branches, on forces from r²SCAN", "program": "The DFT code, phono3py 4.13 and FourPhonon 1.3, with our own scripts for the force constants", "known_error": "In our test of r²SCAN near 300 K on 44 crystals that are bonded in three dimensions, it lay typically 13% above single crystals' measured values and 50% above polycrystals', and one in ten was off by a factor of 2."}, "notes": ["The crystal is taken as perfectly ordered, and any mixing of its elements on one kind of site, as in a solid solution, would usually lower the conductivity, and greatly if their masses differ widely.", "The conductivity is a mean over directions, for the perfect lattice as it is at 0 K, whether or not that survives to this temperature.", "The force constants were fitted to the forces in 36 randomly displaced supercells, with Born charges found by perturbation theory with r²SCAN.", "The strongest bonds set the cubic forces' share, which says little of a loosely held atom.", "The carriers' medians are weighted by the heat that each mode carries, and that of the free path needn't be the product of the other two. These medians follow whichever modes still carry the heat, so more scattering can raise them.", "Branches are counted from the lowest at each wavevector.", "The phonons' mesh has 45 wavevectors, and a listed mode's share of the heat is that of all its equivalent wavevectors together. The modes nearest Γ also stand for the longer waves that the mesh misses, so their shares, and those of the lowest frequencies, depend on the mesh.", "Tunnelling between branches is in the conductivity, and is left out of the shares of the heat and of the medians.", "Wavevectors q are in the reciprocal axes of the conventional cell.", "The remaining notes are on the crystal's structure and ground state.", "The gap in r²SCAN is typically 20 to 30% too narrow, by our tests."], "caution": "Some of these results are doubtful; see the notes after them.", "values": {"conductivity_W_per_m_K": 4.0, "conductivity_by_axis_W_per_m_K": null, "isotopically_pure_conductivity_W_per_m_K": 4.2, "conductivity_in_100_nm_grains_W_per_m_K": 3.1, "frequency_below_which_heat_is_carried_in_100_nm_grains_cm-1": {"50%": 168, "90%": 476}, "percent_of_heat_by_the_lowest_three_branches_in_100_nm_grains": 26, "lattice_thermal_diffusivity_mm2_per_s": 1.9, "isochoric_heat_capacity_MJ_per_m3_K": 2.11, "heat_carriers": {"median_free_path_nm": 9.6, "median_speed_km_per_s": 2.4, "median_lifetime_ps": 3.4, "percent_of_heat_capacity_that_carries_half_the_heat": 1.8}, "frequency_below_which_heat_is_carried_cm-1": {"50%": 100, "90%": 426}, "percent_of_heat_by_frequency_cm-1": {"0 to 100": 49, "100 to 200": 20, "200 to 300": 12, "300 to 400": 8, "400 to 500": 5, "500 to 600": 4, "over 600": 3}, "percent_of_heat_by_branch": {"1": 23, "2": 13, "3": 7, "4": 0, "5": 0, "6": 1, "7 to 204": 56}, "modes_that_carry_the_most_heat": [{"branch": 1, "at": "q = (0, 1/3, 0)", "equivalent_wavevectors": 2, "frequency_cm-1": 34, "speed_km_per_s": 3.6, "lifetime_ps": 71, "percent_of_heat": 9.6}, {"branch": 3, "at": "q = (0, 0, 1/5)", "equivalent_wavevectors": 2, "frequency_cm-1": 50, "speed_km_per_s": 4.2, "lifetime_ps": 26, "percent_of_heat": 6.1}, {"branch": 2, "at": "q = (0, 1/3, 0)", "equivalent_wavevectors": 2, "frequency_cm-1": 39, "speed_km_per_s": 3.5, "lifetime_ps": 42, "percent_of_heat": 5.4}, {"branch": 1, "at": "q = (0, 1/3, 1/5)", "equivalent_wavevectors": 4, "frequency_cm-1": 40, "speed_km_per_s": 2.7, "lifetime_ps": 26, "percent_of_heat": 4.2}, {"branch": 2, "at": "q = (0, 0, 1/5)", "equivalent_wavevectors": 2, "frequency_cm-1": 42, "speed_km_per_s": 2.8, "lifetime_ps": 36, "percent_of_heat": 3.7}, {"branch": 1, "at": "q = (0, 0, 1/5)", "equivalent_wavevectors": 2, "frequency_cm-1": 39, "speed_km_per_s": 2.8, "lifetime_ps": 32, "percent_of_heat": 3.3}, {"branch": 2, "at": "q = (1/3, 0, 0)", "equivalent_wavevectors": 2, "frequency_cm-1": 52, "speed_km_per_s": 2.2, "lifetime_ps": 29, "percent_of_heat": 2.8}, {"branch": 1, "at": "q = (1/3, 0, 1/5)", "equivalent_wavevectors": 4, "frequency_cm-1": 49, "speed_km_per_s": 2.4, "lifetime_ps": 17, "percent_of_heat": 2.6}], "heat_capacity_weighted_anharmonic_linewidth_percent_of_frequency": 1.0, "cubic_forces_at_classical_thermal_displacements_percent_of_harmonic": 13, "four_phonon_percent_of_heat_carrying_phonons_scattering": 8, "tunnelling_percent_of_conductivity": 16}, "structure": {"cell": {"a": 8.386, "b": 13.371, "c": 6.46}, "sites": [["Cs", "4c", 0.0842, 0.25, 0.1584], ["Be", "8d", 0.0628, 0.5586, 0.4122], ["Be", "8d", 0.2257, 0.1423, 0.6434], ["B", "4c", 0.4533, 0.25, 0.8143], ["B", "8d", 0.173, 0.5312, 0.809], ["O", "4c", 0.3042, 0.25, 0.7268], ["O", "8d", 0.0289, 0.1619, 0.6418], ["O", "8d", 0.0526, 0.5336, 0.6606], ["O", "8d", 0.203, 0.6114, 0.927], ["O", "8d", 0.2402, 0.5578, 0.322]], "relaxed_in": "r²SCAN", "starting_structure": "a calculated one from the Materials Project"}, "ground_state": {"method": "r²SCAN", "program": "dft", "energy_above_hull_meV_per_atom": 0, "magnetic_order": "none"}, "notes_on_the_results": {"notes": ["The values by direction aren't settled, since the mesh of phonons is too coarse for them.", "The conductivity would be 9% higher without four-phonon scattering, and unchanged in the relaxation-time approximation.", "Our own correction for the longest sound waves, which phono3py's mesh samples poorly, gives 13% of the conductivity.", "The grains' walls are taken to scatter every phonon. The conductivity in grains includes 0.63 W/(m K) of tunnelling, which was calculated again with the walls' scattering added to the modes' widths.", "Tunnelling isn't calculated again for the mean values without four-phonon scattering and with one isotope of each element, but is held at 0.63 W/(m K).", "By the fitted force constants, the lowest optical mode at Γ is 55 cm⁻¹, moving the atoms mostly along b, with 97% of its kinetic energy on Cs; and the lowest mode of the waves that double the cell, at q = (0, 1/2, 0), is 47 cm⁻¹, moving the atoms mostly along c, with 65% of its kinetic energy on Cs and 24% on O. A mode can be low because its atoms are heavy, so these shares needn't show which atom is held most loosely.", "A separate calculation of its harmonic spectrum, by frozen waves, found no imaginary mode at its own wavevectors."]}, "run_times": {"this_property": ["Drawing of randomly displaced supercells: 6 s on 4 vCPUs (AMD EPYC).", "r²SCAN single point, 40 runs: from 10 s (204 atoms, 2 k-points) to 2.2 min (340 atoms, 4 k-points) on 16 vCPUs, summing to 27 min.", "r²SCAN DFPT permittivity and Born charges with their ground state (68 atoms, 18 k-points, further k-points of its own for the field's response): 38 s on 16 vCPUs (Intel Xeon).", "phono3py and FourPhonon, phonon Boltzmann transport with three-phonon scattering and randomly sampled four-phonon processes, after a fit of force constants to given forces (68 atoms, 45 three-phonon q-points): 14 min on 16 vCPUs (AMD EPYC).", "Together these used 11 vCPU-hours."]}}